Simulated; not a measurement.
{"fragment": "CH2C(CH)CH2", "formula": "C4H5", "face": "η₂-CuAl(001)", "about": "Part of a network of reactions for the thermal atomic layer deposition of CuAl on itself. The slab was cut from the crystal at rev-vdW-DF2's lattice (a = 12.064, b = 4.085, c = 6.914 Å), and is 11.3 Å thick, with its lowest 70% of atoms held and Al and Cu outermost. That cell is monoclinic, with β = 124.9°. In rev-vdW-DF2 it had the lowest surface energy of 43 endings of 6 low-index faces that aren't polar, each in its smallest cell, at chemical potentials midway between those of the film's equilibria with its two neighbouring solids. In rev-vdW-DF2's tests of this slab with Cl, CO and an adatom, a finer k-mesh than the energies' moved an energy of adsorption by up to 0.02 eV (1.6%), a wider cell (where the site was the same) by 0.01 eV (1.1%), and more held layers by 0.05 eV (3.6%), where the percentages are of those energies' mean size. The film is taken to be this form of the crystal, though it may grow in another, or be amorphous.", "method": "Plane-wave PAW DFT. rev-vdW-DF2 made the structures and vibrations, from starts that learned potentials proposed, and r²SCAN+rVV10, optB88-vdW and RPBE are single points on those structures. optB88-vdW is close kin to rev-vdW-DF2, so their agreement shows little, and RPBE has no dispersion, so it binds large fragments too weakly. A star marks what is adsorbed. Each fragment is alone in its cell on a clean face, where a film that grows is crowded and rough. Energies are electronic, with no zero-point energy unless they say so. The slab is Al60Cu55, with its lowest 80 atoms held, in a cell of 1.23 nm² by 27.5 Å, with a dipole correction. Its k-mesh is 2×2 shifted for structures and 3×3 shifted for energies, which are extrapolated from a Gaussian smearing of 0.2 eV. Each energy had a search for lower electronic states. rev-vdW-DF2's also tested for a magnet, and the other methods have spin only where it found one. Free molecules and solids were relaxed in rev-vdW-DF2 too, in cells and meshes of their own, and each method has one cutoff for them and the slab. Atoms count as bonded within 1.22 times the sum of their covalent radii plus 0.1 Å, and hollows of different stacking aren't told apart. Wavenumbers are with the slab held still, so by the reduced mass the stretch of a bond to one of its atoms is too low, by up to about half where that atom is much the lighter.", "search": "The learned potential PET-MAD relaxed 112 starts, which were made by docking it at random sites. It then tried 64 changes to the lowest. Another learned potential relaxed 144 more starts. DFT relaxed 2 of the proposed structures.", "known_errors": ["Against 9 binding energies of H, O and small molecules on Ru, Rh and Ir, derived from measurements, the mean absolute error was 0.33 eV (29% of the mean size) in rev-vdW-DF2, 0.49 (43%) in r²SCAN+rVV10, 0.33 (29%) in optB88-vdW and 0.29 (25%) in RPBE. In rev-vdW-DF2, all of them were too strong. RPBE's error is mostly that of NH₃ and two alkanes, which it binds too weakly or not at all. In rev-vdW-DF2, 7 differences between them of over 0.2 eV (0.61 on average) were 25% off, and 100% had the right sign. So rev-vdW-DF2 missed our pass mark (0.2 eV and 25%, with differences under 50% off and 85% right in sign). Trends between faces are barely tested. No measured case had a halogen, a precursor or a large ligand, or was on Mo or a compound.", "A random 75 early fragments were searched again, about three times as hard and from another seed. In rev-vdW-DF2 that found a state over 0.1 eV lower (3% of a mean formation energy) in 6 of them, by at most 0.8 eV. The larger ones among them had had about 50 to 65 starts on PET-MAD, where later ones have 112."], "first_starts_that_became_something_else_on_PET-MAD": {"cyclo[C(CH2)CH2CH]*": 4, "cyclo[C(CH)CH2CH2]*": 3}, "formation_energy_eV": {"reaction": "4 CH4(g) → CH2C(CH)CH2* + 5.5 H2(g)", "rev-vdW-DF2": 3.41, "r²SCAN+rVV10": 3.88, "optB88-vdW": 3.26, "RPBE": 4.68, "range": "1.42 eV, 37% of their mean size (0.62 eV without RPBE)", "signs": "agree"}, "in_rev-vdW-DF2": {"bonded": "C to 1 Al and 1 Cu; C to 1 Al (×2)", "bonds_to_the_slab_Å": {"C1–Al(s)": [1.96], "C1–Cu(s)": [2.18], "C4–Al(s)": [2.08], "C7–Al(s)": [2.08]}, "own_bonds_Å": {"C1–H2": 1.1, "C1–C3": 1.45, "C3–C4": 1.44, "C4–H5": 1.1, "C4–H6": 1.1, "C3–C7": 1.45, "C7–H8": 1.1, "C7–H9": 1.1}, "bader_charge_e": -1.85, "bader_charges_e": {"C1": -0.88, "H2": 0.03, "C3": -0.0, "C4": -0.53, "H5": 0.01, "H6": 0.03, "C7": -0.54, "H8": 0.01, "H9": 0.02}, "work_function_eV": {"clean": 4.09, "with_it": 4.06}, "d_band_centre_of_the_bonded_atoms_when_clean_eV": -3.45, "largest_move_of_a_slab_atom_Å": 0.39, "poses_and_their_eV_above_it_on_the_structures_mesh": [["C to 1 Al and 1 Cu; C to 1 Al (×2)", 0.0], ["C to 2 Al; C to 1 Cu; C to 1 Al", 0.28]], "structure_Å": "C1 0.00 0.00 1.63; H2 -0.48 -0.75 2.28; C3 1.34 0.35 2.05; C4 1.76 1.73 2.08; H5 2.68 1.93 2.64; H6 0.95 2.43 2.33; C7 2.34 -0.67 2.24; H8 3.26 -0.38 2.76; H9 1.94 -1.64 2.59; Cu(s) -0.02 -1.43 -0.02; Al(s) -1.09 0.91 0.28; Al(s) 2.22 2.35 0.14; Al(s) 2.54 -1.22 0.24"}, "run_times": ["a search for a fragment's poses with the learned potential PET-MAD (124 atoms): 972 s on 16 vCPUs (Intel Xeon).", "relaxations with a learned potential, and not DFT (124 atoms): 27 s on one shared H100.", "rev-vdW-DF2 relaxation of a slab, 3 runs (115 to 124 atoms): 109 to 460 s each on 16 vCPUs (AMD EPYC, Intel Xeon).", "rev-vdW-DF2 single point on a slab, with a search for lower electronic states, 3 runs (115 to 124 atoms): 61 to 696 s each on 16 vCPUs (AMD EPYC, Intel Xeon).", "r²SCAN+rVV10 single point on a slab, with a search for lower electronic states, 2 runs (115 to 124 atoms): 171 to 183 s each on 16 vCPUs (AMD EPYC).", "optB88-vdW single point on a slab, with a search for lower electronic states, 2 runs (115 to 124 atoms): 121 to 266 s each on 16 vCPUs (Intel Xeon).", "RPBE single point on a slab, with a search for lower electronic states, 2 runs (115 to 124 atoms): 43 to 75 s each on 16 vCPUs (AMD EPYC).", "rev-vdW-DF2 force constants of an adsorbate by finite differences in the DFT code, 2 runs (124 atoms): 700 to 2,692 s each on 16 vCPUs (Intel Xeon)."]}